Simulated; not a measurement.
{"formula": "La2PdN2", "space_group": "I4/mmm", "property": "Bader charges", "method": {"name": "r²SCAN, with Bader's analysis of the density", "program": "our DFT code", "known_error": "In our tests on over 100 crystals, our DFT code's and VASP's mean charges of an element differed by 0.01 e in the median, and by about 0.3 e at most, in perchlorates, where our DFT code's match a calculation with all the electrons."}, "notes": ["A Bader charge is not an oxidation state: in a salt it's usually smaller, and in an alloy it also counts how the atoms share the space.", "Our own script averages the atoms' charges, and gives any maximum of the density on a bond between two like atoms of a non-metal or metalloid to those atoms."], "caution": "The crystal's structure or ground state is in some doubt; see the notes after the results.", "values": {"mean_charges_e": {"La": 1.77, "Pd": -0.34, "N": -1.6}, "mean_basin_volumes_Å3": {"La": 19.6, "Pd": 22.6, "N": 13.9}}, "structure": {"cell": {"a": 3.729, "c": 12.872}, "sites": [["La", "4e", 0, 0, 0.3495], ["Pd", "2a", 0, 0, 0], ["N", "4e", 0, 0, 0.1652]], "relaxed_in": "r²SCAN", "starting_structure": "a calculated one from the Alexandria database"}, "ground_state": {"method": "r²SCAN", "program": "our DFT code", "energy_above_hull_meV_per_atom": 0, "magnetic_order": "none"}, "notes_on_the_results": {"notes": ["The remaining notes are on the crystal's structure and ground state.", "In r²SCAN, a gap as narrow as this crystal's is often half the real one, or less."]}, "run_times": {"this_property": ["Our DFT code, r²SCAN single point with Bader charges (5 atoms, 400 k-points): 8 s on 4 vCPUs (AMD EPYC)."]}}